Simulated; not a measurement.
{"formula": "Ba6TeSe3S2", "space_group": "C2/m", "property": "orbital make-up of the electronic states", "method": {"name": "r²SCAN+rVV10, with Löwdin's projections of the states", "program": "our DFT code", "known_error": "In our tests on 61 crystals, our DFT code and VASP agreed within 0.05 eV on a centre and 1 point on a share nine times in ten, but another choice of orbitals often changes a share by 10 to 60% of itself, and typically moves a centre by 0.1 eV, or by 0.3 for an early metal's d and 0.7 for a metal's p."}, "notes": ["Our DFT code projects the states on free atoms' orbitals, made orthogonal by Löwdin's method, and our own script averages over energy, so counts and shares are approximate.", "A shell's centre is the mean energy of the middle 80% of its filled states, over all its element's atoms, and its marks are the means around their 10% and 90% points. Its count includes its share of the bonds, so a formally empty shell has one too.", "Energies are from the valence-band top, and states are counted down to −17 eV. A shell may have gaps between its marks, so its centre is a mean and needn't be a level. Weight in a distant band can pull a mark far out, and the centre too.", "The shares of the highest filled and the lowest empty state are means over any states that are degenerate with them. Those within 0.3 eV can differ, since a flatter band nearby can outweigh that state.", "The rest of the states lies in shells that aren't named, such as most elements' outer s, or in no orbital, as between the atoms. Most metals' empty p shells aren't projected on, so their neighbours' counts and shares take in part of that weight.", "The empty d shell of Ba is projected on for the shares, and not for the counts.", "The d shell of Ba is wide enough to take in part of the neighbours' states, so its weight in the filled states can be too high.", "These states are calculated without spin–orbit coupling, which would split Ba 5p, Se 4p and Te 5p.", "The remaining notes are on the crystal's structure and ground state.", "The gap in r²SCAN+rVV10 is typically 20 to 30% too narrow, by our tests.", "With spin–orbit coupling a gap in r²SCAN+rVV10 is usually too narrow, so it needn't be nearer the real one than the gap without."], "structure": {"cell": {"a": 20.36, "b": 4.671, "c": 9.36, "beta": 103.25}, "sites": [["Ba", "4i", 0.1692, 0, 0.5786], ["Ba", "4i", 0.1714, 0, 0.0923], ["Ba", "4i", 0.4971, 0, 0.7367], ["Te", "2a", 0, 0, 0], ["Se", "2c", 0, 0, 0.5], ["Se", "4i", 0.3349, 0, 0.169], ["S", "4i", 0.3315, 0, 0.6632]], "relaxed_in": "r²SCAN+rVV10", "starting_structure": "a calculated one from the Alexandria database"}, "values": {"filled_shells": {"Ba 5p": {"electrons_per_atom": 6.0, "centre_eV": -12.15, "lower_mark_eV": -12.7, "upper_mark_eV": -11.3}, "Te 5s": {"electrons_per_atom": 1.8, "centre_eV": -9.08, "lower_mark_eV": -10.9, "upper_mark_eV": -9.0}, "Te 5p": {"electrons_per_atom": 5.4, "centre_eV": -0.81, "lower_mark_eV": -1.7, "upper_mark_eV": -0.3}, "Se 4p": {"electrons_per_atom": 5.5, "centre_eV": -1.04, "lower_mark_eV": -1.7, "upper_mark_eV": -0.5}, "S 3p": {"electrons_per_atom": 5.5, "centre_eV": -1.18, "lower_mark_eV": -1.8, "upper_mark_eV": -0.7}}, "shares_within_0.3_eV_of_the_valence_band_top_percent": {"Te 5p": 49, "Se 4p": 33, "Ba 5d": 9, "S 3p": 6, "the rest": 3}, "shares_within_0.3_eV_of_the_conduction_band_bottom_percent": {"Ba 5d": 95, "Se 4p": 1, "S 3p": 1, "the rest": 2}, "shares_of_the_highest_filled_state_percent": {"Te 5p": 61, "Se 4p": 29, "S 3p": 3, "Ba 5d": 3, "the rest": 3}, "shares_of_the_lowest_empty_state_percent": {"Ba 5d": 98, "the rest": 2}}, "ground_state": {"method": "r²SCAN+rVV10", "program": "our DFT code", "energy_above_hull_meV_per_atom": 25, "magnetic_order": "none"}, "notes_on_the_results": {"notes": ["The highest energy at which Ba 5p holds most of the states is −11.94 eV, and the next band begins 0.80 eV above that."]}, "run_times": {"this_property": ["Our DFT code, r²SCAN+rVV10 single point with density of states, 2 runs (12 atoms, 108 k-points, 864-point k-mesh for the density of states): 72 to 79 s each on 16 vCPUs (AMD EPYC).", "Of these, the runs added for the analysis of the shells (methods run: r²SCAN+rVV10) used 19 vCPU-minutes.", "Of these, the runs added for the analysis of the band edges (methods run: r²SCAN+rVV10) used 21 vCPU-minutes.", "A calculation may also rest on runs that weren't added for it."]}}